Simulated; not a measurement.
{"formula": "GaN", "space_group": "F-43m", "property": "the electronic and static permittivities, Born charges and optical vibrations at Γ", "method": {"name": "the dielectric response, starting from the crystal as relaxed in revPBE+D3", "program": "our DFT code", "run_in": "revPBE+D3", "as_run": ["Our DFT code calculated the response to a field and the vibrations at Γ by perturbation theory in revPBE+D3, for the relaxed crystal. The k-mesh may be coarse for the vibrations. It wasn't refined further, since a small error in their forces would change the static permittivity by under 4%."], "by_quantity": ["birefringence: revPBE+D3, of the electrons alone, at long wavelengths; in size", "refractive index: revPBE+D3, of the electrons alone, at long wavelengths"], "in_general": "Perturbation theory gives the electronic permittivity and, except in most magnets, the Born charges. Where it can't take the ground state's functional, another stands in. Harmonic vibrations give the ions' part. Against measurements, r²SCAN's electronic permittivity was typically 5% off (HSE06's 2%), at worst 31% high or 66% low, and the top frequency 3%. Across 120 crystals, r²SCAN's static permittivity was typically 4% off below 20, and 21% above. Our DFT code gives the electrons' response and force constants. A repeat uses VASP. Our own scripts take slopes where runs give only forces or Berry phases, impose symmetry and sum rules, find the modes, and apply Gonze and Lee's formulas."}, "notes": ["Our DFT code calculated the response to a field and the vibrations at Γ by perturbation theory in revPBE+D3, for the relaxed crystal. The k-mesh may be coarse for the vibrations. It wasn't refined further, since a small error in their forces would change the static permittivity by under 4%."], "structure": {"cell": {"a": 4.512}, "sites": [["Ga", "4a", 0, 0, 0], ["N", "4c", 0.25, 0.25, 0.25]], "relaxed_in": "revPBE+D3", "starting_structure": "a calculated one from the Open Quantum Materials Database"}, "values": {"electronic_permittivity": 5.96, "static_permittivity": 10.5, "refractive_index": 2.441, "birefringence": 0, "lowest_optical_vibration_at_Γ_in_cm⁻¹": 539, "highest_vibration_at_Γ_without_the_longitudinal_shift_in_cm⁻¹": 539, "highest_vibration_at_Γ_with_the_longitudinal_shift_in_cm⁻¹": 715}, "notes_on_the_results": {"notes": ["Electronic permittivity ε∞, with the ions held: 5.96. Well below the gap and above the vibrations, the mean gives a refractive index of 2.441.", "Born charges in e, as means over directions: Ga +2.68, N −2.68.", "Static permittivity, with the ions free and the cell held: 10.5. The ions' part comes from the vibration at 539 cm⁻¹, whose kinetic energy is 83% N and 17% Ga.", "Optical vibrations at Γ, without the longitudinal shift, in cm⁻¹: 539* (×3). Those marked * are infrared-active. With the field that a long polar wave brings, the highest frequency in any direction is 715 cm⁻¹."]}, "run_times": {"this_calculation": ["Our DFT code, revPBE+D3 DFPT Γ-point phonons, permittivity and Born charges with their ground state (2 atoms, 9×9×9 k-mesh, 10×10×10 k-mesh for the field's response in a reduced basis): 15 s on 4 vCPUs (AMD EPYC)."]}}